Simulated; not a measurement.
{"material": "amorphous SiO₂/largely crystalline HfO₂ with an oxide layer of 75% Ga and 25% Nb", "family": "dipole layers between amorphous silica and largely crystalline hafnia", "design": {"dopant": "Nb", "codopant": "Ga", "share": 75}, "added_cations_1e14_per_cm2": {"Ga": 5.44, "Nb": 1.81}, "method": "Learned potentials made this structure. NEP89 quenched the two films, and PET-MAD relaxed them, and then, with every mass set to 25 u, melted the middle of the stack at 5000 K, held it at 3200 K for 4.5 ps, cooled it to 1400 K in 9 ps and then to 100 K, and relaxed it. r²SCAN at 500 eV (PAW, Γ point, dipole correction) then relaxed it for up to 12 steps, towards 0.12 eV/Å. Atoms tagged 0 stayed where the potentials put them, and those tagged 2 moved as one body. The undoped stacks' and crystalline oxides' values were calculated beforehand in the DFT code, with the same PAW files. A threshold shift is the vacuum step of a blank, which is the same stack with a layer of HfO₂, less this stack's.", "check_against_measurements": "This method missed its check: for six elements, differences between mean shifts were 0.32 V off, where 0.25 was allowed and predicting no change gives 0.44. That supports a large change's direction, and not its size. The other quantities are unchecked. No measured shift was compared for Ga. No measured shift was compared for Nb.", "limits": "There is no silicon channel, gate metal or fixed charge, and the layer was put at the interface by hand. The potentials have no explicit long-range electrostatics. PET-MAD's energies favour large dipoles more than r²SCAN's do, so it probably exaggerates differences between layers. The slab's free faces can set its gap. The melt's height is fixed by an assumed volume for each oxide, which the added thickness mostly repeats.", "note": "This is one small glass. Its step scatters from glass to glass by 0.6 to 1.2 V, depending on the layer, so only the mean of many is a prediction. A state's shares are as the DFT code divides it among the atoms, and another division would give other shares.", "zero_of_the_shifts": "The blank only adds HfO₂ to HfO₂, which should shift nothing, yet its vacuum step lies 0.26 ± 0.05 V from that of the stack with no layer, for an unknown cause. So the zero of these shifts is unsure by about that much, and those from the blank were mostly more negative than the measured ones.", "threshold_shift_of_all_cells_V": {"mean": 0.107, "standard_error": 0.062, "cells": 126, "mean_from_the_stack_with_no_layer": 0.369}, "r2SCAN": {"vacuum_step_hafnia_less_silica_eV": -1.172, "slab_gap_eV": 3.988, "highest_filled_state_shares": {"O": 0.95, "Si": 0.0, "Hf": 0.05, "Nb": 0.0, "Ga": 0.0}, "lowest_empty_state_shares": {"O": 0.35, "Si": 0.01, "Hf": 0.04, "Nb": 0.54, "Ga": 0.06}, "threshold_shift_V": -0.197, "largest_force_left_eV_per_angstrom": 0.096, "dopants": {"Ga": {"effective_coordination_number": 3.85, "oxygen_bond_angstrom": 1.85, "share_of_its_oxygens_on_Si": 0.5, "share_of_its_oxygens_on_Hf": 0.31}, "Nb": {"effective_coordination_number": 4.15, "oxygen_bond_angstrom": 1.887, "share_of_its_oxygens_on_Si": 0.33, "share_of_its_oxygens_on_Hf": 0.56}}, "Si_O_Si_bridges": 42, "oxygens_on_one_Si": 12, "O_O_bonds": 0}, "structure_from_the_learned_potentials": {"cell_angstrom": [10.5, 10.5, 29.0], "elements": "O O Si O O O O Si Si O O Si O O O Si O O Si Si Si O O Si O O O Si O O Si Si O O O O O Si Si O O O Si Si O O Si O O Si O O O O O O O O O Si O Si Si O O O O Si Si O O Si Hf O O O Hf Hf O O O Hf O Hf O Hf Hf O O Hf Hf O O O O Hf O O O O Hf Hf O Hf Hf O O O O O O O O O Hf Hf Hf Hf O O O O O Hf O O Hf O O O O Hf O O O Hf Hf O O O Hf O O O O O O Nb O O O O Nb Ga Ga O Ga Ga O O O Ga Ga O O O", "tags": "1000101110101100011011011111001100111011010100010001010111100101000010001122121211112122222221222112121221121122111212221221111111121222112212211111111111111111111111", "positions_angstrom": [[10.361, 3.758, 10.937], [0.514, 7.755, 8.154], [7.578, 5.099, 6.193], [5.448, 2.96, 7.547], [9.978, 1.225, 11.922], [6.96, 9.418, 5.975], [9.79, 9.064, 12.578], [9.523, 5.159, 11.107], [2.616, 0.578, 9.696], [1.35, 4.02, 5.608], [3.669, 6.856, 14.787], [0.034, 3.964, 6.593], [1.402, 1.628, 10.137], [3.456, 9.075, 13.398], [3.249, 5.728, 5.838], [6.077, 6.374, 8.446], [7.47, 6.648, 5.619], [9.776, 6.092, 9.801], [0.577, 2.354, 11.408], [3.808, 7.034, 6.603], [5.894, 2.327, 10.759], [7.994, 4.762, 11.348], [5.039, 7.69, 5.774], [10.273, 0.072, 13.057], [1.348, 7.735, 11.74], [7.827, 10.171, 10.598], [7.344, 2.196, 9.999], [5.337, 7.073, 11.242], [6.71, 7.757, 7.879], [0.316, 5.029, 7.784], [7.886, 0.764, 9.392], [2.935, 10.475, 12.771], [4.504, 6.445, 7.977], [2.979, 3.756, 7.68], [9.66, 0.434, 14.496], [3.072, 10.469, 11.147], [9.835, 6.2, 12.356], [4.164, 3.02, 8.504], [0.048, 7.625, 12.702], [0.314, 7.458, 14.316], [4.05, 3.232, 5.356], [1.892, 6.08, 9.701], [5.555, 2.891, 5.94], [3.484, 8.445, 14.924], [9.461, 0.794, 8.787], [3.743, 1.508, 8.912], [9.966, 0.881, 7.257], [5.57, 0.758, 11.165], [0.534, 10.145, 6.944], [2.902, 4.169, 6.088], [2.411, 9.718, 8.684], [6.108, 6.31, 10.044], [6.595, 4.036, 5.428], [5.917, 3.023, 12.246], [0.008, 2.388, 6.98], [6.857, 10.141, 13.202], [5.995, 8.515, 11.473], [2.588, 5.464, 12.237], [3.808, 7.349, 10.888], [0.559, 6.25, 8.795], [9.084, 4.483, 6.027], [6.557, 10.015, 11.599], [1.488, 8.949, 7.598], [4.877, 3.364, 9.966], [8.576, 0.774, 6.447], [6.12, 1.372, 5.765], [6.996, 5.216, 7.728], [7.029, 0.372, 6.701], [2.389, 6.625, 11.153], [2.605, 8.134, 6.712], [6.599, 0.377, 8.326], [6.583, 7.89, 6.255], [1.856, 2.123, 18.12], [5.904, 7.355, 17.978], [6.633, 5.588, 23.636], [1.714, 0.34, 21.83], [4.392, 3.816, 19.561], [2.825, 9.087, 22.112], [1.484, 2.778, 12.657], [9.49, 3.839, 21.632], [0.445, 9.076, 19.372], [1.902, 5.499, 18.215], [8.432, 0.302, 18.099], [9.874, 3.823, 19.584], [4.19, 2.09, 23.6], [2.01, 9.115, 17.974], [0.238, 0.337, 23.217], [4.244, 0.341, 21.636], [9.439, 2.09, 23.592], [2.828, 2.09, 22.121], [8.075, 5.588, 22.108], [9.438, 5.593, 23.588], [6.634, 9.083, 23.637], [3.126, 2.094, 19.933], [1.382, 2.088, 23.644], [5.489, 0.335, 23.221], [4.241, 3.837, 21.637], [3.095, 0.376, 17.98], [8.395, 7.308, 17.987], [6.96, 3.836, 21.829], [4.492, 7.376, 19.483], [5.488, 7.335, 23.215], [3.197, 3.836, 17.947], [5.488, 3.836, 23.222], [8.076, 2.087, 22.114], [0.421, 5.669, 19.652], [2.337, 8.893, 15.965], [1.711, 3.838, 21.831], [0.678, 3.808, 18.009], [6.43, 4.114, 17.097], [9.488, 7.337, 21.625], [6.961, 0.337, 21.827], [3.815, 3.776, 14.282], [8.357, 5.714, 20.03], [7.345, 2.049, 18.163], [0.236, 3.838, 23.22], [7.114, 9.082, 18.256], [2.825, 5.59, 22.114], [1.38, 5.591, 23.638], [9.492, 0.342, 21.629], [0.467, 7.231, 17.571], [4.239, 7.336, 21.63], [6.633, 2.084, 23.64], [4.546, 0.369, 19.424], [8.401, 2.033, 19.959], [0.477, 1.993, 19.685], [9.818, 0.309, 19.492], [8.614, 2.297, 16.324], [1.388, 0.039, 13.222], [5.682, 2.282, 19.404], [3.144, 9.117, 19.854], [0.236, 7.338, 23.212], [8.396, 9.048, 19.96], [1.707, 7.338, 21.82], [4.191, 9.086, 23.587], [8.075, 9.087, 22.106], [7.13, 5.651, 18.333], [9.015, 5.362, 15.762], [6.959, 7.337, 21.819], [1.382, 9.085, 23.637], [9.728, 7.352, 19.488], [9.44, 9.089, 23.582], [4.189, 5.591, 23.592], [0.49, 0.53, 17.555], [5.646, 9.126, 19.737], [1.458, 5.39, 16.034], [5.451, 6.02, 12.544], [6.364, 10.181, 15.048], [3.025, 7.293, 18.073], [3.086, 5.543, 19.967], [6.004, 1.513, 15.256], [6.759, 4.05, 14.325], [0.032, 6.435, 15.872], [7.818, 3.911, 15.841], [2.347, 2.504, 14.209], [3.668, 1.24, 13.561], [10.224, 1.338, 15.968], [5.309, 2.685, 14.046], [7.523, 9.347, 16.129], [5.967, 0.332, 17.889], [5.609, 5.46, 19.62], [6.794, 4.683, 12.616], [3.75, 5.518, 13.612], [1.446, 2.181, 15.782], [8.419, 3.933, 18.312], [4.895, 9.135, 15.454]]}, "structure_after_r2SCAN": {"cell_angstrom": [10.5, 10.5, 29.0], "elements": "O O Si O O O O Si Si O O Si O O O Si O O Si Si Si O O Si O O O Si O O Si Si O O O O O Si Si O O O Si Si O O Si O O Si O O O O O O O O O Si O Si Si O O O O Si Si O O Si Hf O O O Hf Hf O O O Hf O Hf O Hf Hf O O Hf Hf O O O O Hf O O O O Hf Hf O Hf Hf O O O O O O O O O Hf Hf Hf Hf O O O O O Hf O O Hf O O O O Hf O O O Hf Hf O O O Hf O O O O O O Nb O O O O Nb Ga Ga O Ga Ga O O O Ga Ga O O O", "tags": "1000101110101100011011011111001100111011010100010001010111100101000010001122121211112122222221222112121221121122111212221221111111121222112212211111111111111111111111", "positions_angstrom": [[10.433, 3.763, 10.892], [0.514, 7.755, 8.154], [7.578, 5.099, 6.193], [5.448, 2.96, 7.547], [10.084, 1.242, 11.918], [6.96, 9.418, 5.975], [9.873, 9.063, 12.418], [9.604, 5.16, 11.087], [2.644, 0.56, 9.658], [1.35, 4.02, 5.608], [3.917, 6.869, 14.722], [0.034, 3.964, 6.593], [1.416, 1.584, 10.068], [3.757, 9.049, 13.202], [3.249, 5.728, 5.838], [6.077, 6.374, 8.446], [7.47, 6.648, 5.619], [9.806, 6.132, 9.808], [0.656, 2.352, 11.335], [3.808, 7.034, 6.603], [5.948, 2.378, 10.71], [8.073, 4.778, 11.246], [5.039, 7.69, 5.774], [10.452, 0.016, 12.948], [1.426, 7.718, 11.689], [7.884, 10.222, 10.589], [7.379, 2.246, 9.921], [5.388, 7.17, 11.196], [6.71, 7.757, 7.879], [0.316, 5.029, 7.784], [7.894, 0.784, 9.37], [3.128, 10.438, 12.648], [4.504, 6.445, 7.977], [2.979, 3.756, 7.68], [9.971, 0.298, 14.445], [3.213, 10.444, 11.035], [9.928, 6.177, 12.354], [4.164, 3.02, 8.504], [0.12, 7.631, 12.64], [0.365, 7.584, 14.263], [4.05, 3.232, 5.356], [1.921, 6.066, 9.659], [5.555, 2.891, 5.94], [3.845, 8.474, 14.731], [9.461, 0.794, 8.787], [3.743, 1.508, 8.912], [9.966, 0.881, 7.257], [5.641, 0.825, 11.149], [0.534, 10.145, 6.944], [2.902, 4.169, 6.088], [2.411, 9.718, 8.684], [6.158, 6.345, 10.038], [6.595, 4.036, 5.428], [6.028, 3.128, 12.16], [0.008, 2.388, 6.98], [6.975, 10.258, 13.184], [6.058, 8.595, 11.442], [2.701, 5.479, 12.178], [3.862, 7.386, 10.792], [0.559, 6.25, 8.795], [9.084, 4.483, 6.027], [6.63, 10.092, 11.61], [1.488, 8.949, 7.598], [4.884, 3.388, 9.946], [8.576, 0.774, 6.447], [6.12, 1.372, 5.765], [6.996, 5.216, 7.728], [7.029, 0.372, 6.701], [2.468, 6.626, 11.086], [2.605, 8.134, 6.712], [6.599, 0.377, 8.326], [6.583, 7.89, 6.255], [2.595, 2.152, 17.729], [6.808, 7.36, 17.604], [7.462, 5.634, 23.214], [2.543, 0.386, 21.408], [5.222, 3.852, 19.046], [3.654, 9.133, 21.69], [1.648, 2.791, 12.5], [10.32, 3.884, 21.21], [1.243, 9.162, 19.17], [2.65, 5.586, 17.798], [9.168, 0.367, 17.642], [10.704, 3.849, 19.2], [5.02, 2.136, 23.179], [2.707, 9.133, 17.697], [1.068, 0.382, 22.796], [5.073, 0.386, 21.214], [10.268, 2.135, 23.17], [3.657, 2.136, 21.699], [8.904, 5.633, 21.687], [10.267, 5.638, 23.166], [7.464, 9.129, 23.215], [3.91, 2.165, 19.5], [2.211, 2.134, 23.222], [6.319, 0.38, 22.799], [5.07, 3.883, 21.215], [3.819, 0.407, 17.589], [9.375, 7.352, 17.451], [7.789, 3.881, 21.408], [5.326, 7.381, 19.062], [6.317, 7.381, 22.793], [3.966, 3.884, 17.477], [6.318, 3.882, 22.8], [8.906, 2.133, 21.692], [1.235, 5.706, 19.299], [2.705, 9.045, 15.688], [2.54, 3.884, 21.409], [1.498, 3.864, 17.679], [7.014, 3.945, 17.03], [10.318, 7.382, 21.203], [7.79, 0.382, 21.405], [4.03, 3.816, 14.14], [9.151, 5.83, 19.573], [8.062, 2.13, 17.836], [1.065, 3.884, 22.798], [7.898, 9.124, 17.824], [3.654, 5.635, 21.693], [2.21, 5.636, 23.216], [10.322, 0.387, 21.208], [1.328, 7.357, 17.369], [5.068, 7.381, 21.209], [7.463, 2.13, 23.219], [5.268, 0.385, 19.014], [9.188, 2.039, 19.573], [1.254, 2.025, 19.308], [10.557, 0.356, 19.099], [9.087, 2.349, 15.922], [1.568, -0.062, 13.032], [6.43, 2.183, 19.068], [3.947, 9.151, 19.488], [1.065, 7.383, 22.79], [9.186, 9.072, 19.514], [2.537, 7.384, 21.398], [5.02, 9.131, 23.165], [8.904, 9.132, 21.685], [7.984, 5.659, 17.893], [9.084, 5.504, 15.761], [7.788, 7.383, 21.397], [2.212, 9.13, 23.215], [10.589, 7.423, 19.128], [10.269, 9.134, 23.16], [5.018, 5.636, 23.17], [1.182, 0.503, 17.279], [6.434, 9.183, 19.279], [1.519, 5.483, 15.738], [5.528, 6.118, 12.487], [6.691, 10.279, 15.09], [3.875, 7.362, 17.656], [3.9, 5.568, 19.512], [6.313, 1.664, 15.123], [6.941, 4.21, 14.203], [0.168, 6.622, 15.853], [8.174, 3.886, 15.5], [2.624, 2.532, 13.962], [3.845, 1.207, 13.413], [10.688, 1.261, 15.786], [5.563, 2.781, 13.966], [8.03, 9.246, 15.739], [6.654, 0.286, 17.317], [6.426, 5.496, 19.2], [6.862, 4.806, 12.486], [3.892, 5.56, 13.519], [1.842, 2.188, 15.56], [9.219, 3.918, 17.965], [5.271, 9.114, 15.275]]}, "run_times": ["melt and quench of 2 cells with the learned potential PET-MAD, 64 runs (166 atoms): 2,062 to 4,913 s each on 4 vCPUs (AMD EPYC, Intel Xeon).", "r²SCAN relaxation, 128 runs (166 atoms): 105 to 1,262 s each on 16 vCPUs (AMD EPYC, Intel Xeon).", "HSE06 single point, 4 runs (166 atoms): 441 to 734 s each on 16 vCPUs (AMD EPYC)."]}